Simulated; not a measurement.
{"formula": "CaFeAs2O7", "space_group": "P2_1/c", "property": "orbital make-up of the electronic states", "method": {"name": "r²SCAN+U (U = 2.5 eV on Fe), with Löwdin's projections of the states", "program": "our DFT code", "known_error": "In our tests on eleven compounds of Cr to Ni, VASP's U, which acts on other orbitals than our DFT code's, gave the d states 1 to 9 points more of the valence edge, in one made the lowest empty state another band's, and moved the d states' centre up by up to 0.4 eV and the anion's p down by up to 0.6 in the five where those were compared, while another choice of orbitals often changes a share by 10 to 60% of itself."}, "notes": ["Our DFT code projects the states on free atoms' orbitals, made orthogonal by Löwdin's method, and our own script averages over energy, so counts and shares are approximate.", "A shell's centre is the mean energy of the middle 80% of its filled states, over all its element's atoms, and its marks are the means around their 10% and 90% points. Its count includes its share of the bonds, so a formally empty shell has one too.", "What a shell has below the lowest energy that is counted, as in the 2s bands of N, O and F, is left out, so its count can be short.", "Energies are from the valence-band top, and states are counted down to −12 eV, or −17 for As 4s. A shell may have gaps between its marks, so its centre is a mean and needn't be a level. Weight in a distant band can pull a mark far out, and the centre too.", "The U lowers the filled states of the shell that it acts on and raises the empty ones, so these figures depend on its size.", "The shares of the highest filled and the lowest empty state are means over any states that are degenerate with them. Those within 0.3 eV can differ, since a flatter band nearby can outweigh that state.", "The empty d shell of Ca is projected on for the shares, and not for the counts.", "The d shell of Ca is wide enough to take in part of the neighbours' states, so its weight in the filled states can be too high.", "The remaining notes are on the crystal's structure and ground state.", "In our tests on oxides, the gap in r²SCAN with a U missed measured ones by 0.5 eV on average, and was about as often too wide as too narrow.", "r²SCAN+U can choose the wrong magnetic order, or give one to a crystal that really has none."], "caution": "Some of these results are doubtful; see the notes after them.", "values": {"filled_shells": {"Fe 3d": {"electrons_per_atom": 6.2, "centre_eV": -3.18, "lower_mark_eV": -5.9, "upper_mark_eV": -0.2}, "As 4s": {"electrons_per_atom": 0.5, "centre_eV": -10.4, "lower_mark_eV": -11.4, "upper_mark_eV": -8.1}, "As 4p": {"electrons_per_atom": 1.2, "centre_eV": -6.49, "lower_mark_eV": -8.6, "upper_mark_eV": -4.1}, "O 2p": {"electrons_per_atom": 5.1, "centre_eV": -4.19, "lower_mark_eV": -7.7, "upper_mark_eV": -2.3}}, "shares_within_0.3_eV_of_the_valence_band_top_percent": {"Fe 3d": 91, "O 2p": 7, "the rest": 1}, "shares_within_0.3_eV_of_the_conduction_band_bottom_percent": {"As 4s": 21, "O 2p": 18, "Fe 3d": 2, "As 4p": 1, "the rest": 57}, "shares_of_the_highest_filled_state_percent": {"Fe 3d": 91, "O 2p": 7, "the rest": 1}, "shares_of_the_lowest_empty_state_percent": {"As 4s": 20, "O 2p": 15, "Fe 3d": 1, "As 4p": 1, "the rest": 62}}, "structure": {"cell": {"a": 7.476, "b": 9.016, "c": 9.487, "beta": 111.67}, "sites": [["Ca", "4e", 0.2411, 0.0645, 0.0809], ["Fe", "4e", 0.3056, 0.0587, 0.6908], ["As", "4e", 0.0759, 0.7397, 0.7614], ["As", "4e", 0.4767, 0.7062, 0.0397], ["O", "4e", 0.0577, 0.6326, 0.6133], ["O", "4e", 0.1279, 0.2417, 0.7049], ["O", "4e", 0.1608, 0.5885, 0.264], ["O", "4e", 0.2455, 0.6498, 0.9212], ["O", "4e", 0.3704, 0.2045, 0.5525], ["O", "4e", 0.4788, 0.0794, 0.324], ["O", "4e", 0.4744, 0.6199, 0.6011]], "relaxed_in": "r²SCAN+U (U = 2.5 eV on Fe)", "starting_structure": "a calculated one from the Materials Project"}, "ground_state": {"method": "r²SCAN+U", "program": "our DFT code", "energy_above_hull_meV_per_atom": 19, "magnetic_order": "antiferromagnetic"}, "notes_on_the_results": {"notes": ["The rest of the states lies in shells that aren't named, such as most elements' outer s, or in no orbital, as between the atoms. At the conduction-band bottom it is so large that the named shells are a poor description. Most metals' empty p shells aren't projected on, so their neighbours' counts and shares take in part of that weight.", "The remaining notes are on the crystal's structure and ground state.", "The electrons with a U may settle in several states, and this is the lowest that a search found in this cell."]}, "run_times": {"this_property": ["Our DFT code, r²SCAN+U single point with density of states, 2 runs (88 atoms, 3×3×3 k-mesh, 144-point k-mesh for the density of states, spin-polarised): 13 to 14 min each on 16 vCPUs (AMD EPYC).", "Of these, the runs added for the analysis of the shells (methods run: r²SCAN+U) used 3.4 vCPU-hours.", "Of these, the runs added for the analysis of the band edges (methods run: r²SCAN+U) used 3.6 vCPU-hours.", "A calculation may also rest on runs that weren't added for it."]}}